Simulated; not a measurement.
{"formula": "Ca3WO6", "space_group": "P2_1/c", "property": "Seebeck coefficient against doping and temperature", "of": {"carriers": "electrons"}, "method": {"name": "Boltzmann equation at a constant relaxation time, on HSE06's bands with spin–orbit coupling, as our own script fitted them to its levels and r²SCAN's", "program": "The DFT code and BoltzTraP2 26.3.1", "known_error": "In our only tests with gaps over 1 eV in r²SCAN, on three oxides and TiCoSb, whose gaps reach 2.2 eV, it fell short of all 14 measured coefficients, typically by a third."}, "notes": ["BoltzTraP2 interpolated the bands from 179 k-points that symmetry leaves distinct, and misses further points near the edges by about 2 meV.", "Each mass is that of one parabolic band with as many electrons and the same conductivity or Seebeck coefficient.", "The values without an axis are for grains of all orientations side by side. In so low a symmetry the axes are the conductivity's principal ones, which are found anew at each doping and temperature.", "While one sign of carrier conducts, the coefficient depends on how the relaxation time changes with energy, and not on its length. The second set of values has scattering in proportion to the density of states, which in doped crystals missed measurements by more, nearly always falling short, and sometimes had the wrong sign.", "Doping only moves the Fermi level in the static crystal's bands, which is crude at 10²¹ per cm³. Phonon drag and polarons are left out, and whether the crystal can be so doped or so heated isn't calculated.", "The remaining notes are on the crystal's structure and ground state.", "A real form can lie above another if it is made at high pressure or temperature. DFT can also misrank two forms, as r²SCAN puts rutile above anatase, and hcp Co above bcc.", "In a wide-gap oxide of Ti, V, Nb, Ta, Mo or W, the gap in r²SCAN is typically 0 to 15% below the measured edge of absorption, by our tests."], "caution": "The crystal's structure or ground state is in some doubt; see the notes after the results.", "values": {"net_doping_per_cm3": [1e+18, 1e+19, 1e+20, 1e+21], "seebeck_coefficient_microvolt_per_K": {"300 K": [-537, -342, -171, -82], "600 K": [-678, -481, -292, -140], "900 K": [-750, -552, -356, -176]}, "seebeck_coefficient_with_scattering_by_density_of_states_microvolt_per_K": {"300 K": [-458, -263, -89, 0], "600 K": [-568, -370, -180, -36], "900 K": [-643, -445, -250, -79]}, "seebeck_coefficient_by_axis_microvolt_per_K": {"best conducting": {"300 K": [-532, -337, -164, -76], "600 K": [-670, -472, -283, -138], "900 K": [-747, -549, -354, -178]}, "second": {"300 K": [-534, -339, -167, -97], "600 K": [-684, -487, -303, -151], "900 K": [-761, -563, -367, -182]}, "third": {"300 K": [-549, -354, -188, -73], "600 K": [-684, -485, -290, -129], "900 K": [-740, -542, -346, -166]}}, "conductivity_over_relaxation_time_1e18_per_ohm_m_s": {"300 K": [0.021, 0.2, 1.9, 13], "600 K": [0.015, 0.15, 1.4, 11], "900 K": [0.011, 0.11, 1.1, 8.9]}, "conductivity_over_relaxation_time_by_axis_1e18_per_ohm_m_s": {"best conducting": {"300 K": [0.026, 0.26, 2.4, 14], "600 K": [0.018, 0.18, 1.7, 12], "900 K": [0.012, 0.12, 1.2, 10]}, "second": {"300 K": [0.02, 0.2, 1.9, 14], "600 K": [0.015, 0.14, 1.4, 12], "900 K": [0.011, 0.11, 1.1, 9.5]}, "third": {"300 K": [0.016, 0.16, 1.5, 11], "600 K": [0.013, 0.13, 1.3, 9.4], "900 K": [0.0092, 0.092, 0.89, 7.3]}}, "fermi_level_above_the_conduction_band_bottom_eV": {"300 K": [-0.09, -0.03, 0.04, 0.17], "600 K": [-0.26, -0.15, -0.02, 0.13], "900 K": [-0.48, -0.3, -0.12, 0.08]}, "conductivity_mass_in_electron_masses": {"300 K": [1.4, 1.4, 1.5, 2.1], "600 K": [1.9, 1.9, 1.9, 2.5], "900 K": [2.6, 2.6, 2.7, 3.2]}, "seebeck_mass_in_electron_masses": {"300 K": [1.4, 1.4, 1.6, 2.9], "600 K": [2.1, 2.1, 2.2, 2.8], "900 K": [2.4, 2.4, 2.5, 2.6]}, "highest_power_factor_over_relaxation_time_1e10_W_per_m_K2_s": {"300 K": 9.1, "600 K": 22, "900 K": 28}, "doping_at_that_power_factor_per_cm3": {"300 K": 1e+21, "600 K": 1e+21, "900 K": 1e+21}, "seebeck_coefficient_at_that_power_factor_microvolt_per_K": {"300 K": -82, "600 K": -140, "900 K": -176}, "with_a_coefficient_of_at_least_100_microvolt_per_K": {"highest_power_factor_over_relaxation_time_1e10_W_per_m_K2_s": {"300 K": 8.0}, "doping_at_that_power_factor_per_cm3": {"300 K": 5e+20}, "seebeck_coefficient_at_that_power_factor_microvolt_per_K": {"300 K": -101}}, "gap_of_these_bands_eV": 4.64}, "structure": {"cell": {"a": 5.527, "b": 5.814, "c": 9.692, "beta": 124.47}, "sites": [["Ca", "2a", 0, 0, 0], ["Ca", "4e", 0.2265, 0.0585, 0.7431], ["W", "2d", 0.5, 0, 0.5], ["O", "4e", 0.1658, 0.1754, 0.4497], ["O", "4e", 0.2609, 0.7251, 0.4279], ["O", "4e", 0.3911, 0.0546, 0.2753]], "relaxed_in": "r²SCAN", "starting_structure": "a measured one from the Crystallography Open Database"}, "ground_state": {"method": "r²SCAN", "program": "dft", "energy_above_hull_meV_per_atom": 8, "magnetic_order": "none"}, "notes_on_the_results": {"notes": ["The bands are r²SCAN's, corrected by a fit to HSE06's own levels at 38 k-points. Near the edges the fit misses a point that is left out of it by about 4 meV, on average.", "The bands have a gap of 4.64 eV, against a gap of 3.56 eV in r²SCAN with spin–orbit coupling.", "Within 0.3 eV of their bottom, the conduction bands have minima at Γ (one valley), at the zone-boundary point k = (0.5, 0.5, −0.5) (one valley, 0.08 eV higher), at the zone-boundary point k = (0.5, 0.5, −0.5) (one valley, 0.18 eV higher) and at Γ (one valley, 0.21 eV higher). Here k is in the reciprocal axes of the conventional cell. Valleys with a barrier of under 15 meV between them count as one.", "The highest power factor is sought among the dopings of 10¹⁷ to 10²¹ per cm³ that give the coefficient the carriers' own sign, and leave the Fermi level within 0.5 eV of the gap. At 300, 600 and 900 K it is still rising at one of those limits. At 300 K its coefficient is under 100 μV/K in size, so the carriers' own conduction of heat would leave a poor thermoelectric.", "The remaining notes are on the crystal's structure and ground state.", "The crystal lies 8 meV per atom above another structure of this formula, one from the Materials Project in space group R-3."]}, "run_times": {"this_property": ["r²SCAN+SOC single point with band energies, 4 runs (20 atoms, 36 k-points): from 32 s (bands at 8 k-points) to 3.8 min (bands at 86 k-points) on 16 vCPUs, summing to 7.6 min.", "Gaussian-process model of a hybrid's correction to the bands, 3 runs: 1 to 3 s each on 4 vCPUs (AMD EPYC), summing to 6 s.", "HSE06+SOC single point with band energies, 3 runs (20 atoms, 18 k-points, light settings): from 8.7 min (bands at 12 k-points) to 15 min (bands at 9 k-points) on 16 vCPUs, summing to 36 min.", "BoltzTraP2, band interpolation and Boltzmann transport (20 atoms, 21 bands, 179 irreducible k-points): 8 s on 4 vCPUs (AMD EPYC).", "BoltzTraP2, band interpolation and search for valleys (20 atoms, 21 bands, 179 irreducible k-points): 3 s on 4 vCPUs (AMD EPYC).", "Together these used 12 vCPU-hours."]}}